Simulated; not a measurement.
{"formula": "Ba2ZnGa3Sn4", "space_group": "P-4m2", "property": "relaxed structure and formation energy", "method": {"name": "r²SCAN", "program": "dft", "known_error": "On alloys and other crystals with few anions or none in our tests, it missed measured formation enthalpies by 0.05 eV per atom and volumes by 1.5% on average. Its competing phases and elements may have used any of our builds. Put on one zero, their energies agreed within 0.13 meV per atom in nine of ten, but about one magnetic run in fifty ended in another state."}, "notes": ["A learned potential took the relaxation's first steps, and DFT finished it. No distortion of lower symmetry was looked for, except any that an order of spins or orbitals brings, so the crystal may be unstable against one.", "The values with spin–orbit coupling rest on a further run, with no atom moved. All the others leave it out.", "The hull is built from a list of measured and predicted phases of these elements, in the same method. Most of those were relaxed by a learned potential and then loosely by DFT, which in a few left the potential's cell as it was.", "The states at the Fermi level are averaged over about 0.1 eV.", "A label such as Ga1 counts that element's sites, in the structure's order.", "Our list of phases has no other structure of this formula, so none was compared.", "r²SCAN puts grey tin, the reference for Sn, about 0.1 eV per atom too far below white tin, the metal (against the real difference in Mehl et al., arXiv:2010.07168). So a metal's formation energy can be about 0.1 eV too high for each Sn atom, as our fit to measured intermetallics also finds, with a wide scatter. That changes its energy above the hull only where elemental Sn is a competing phase."], "values": {"formation_energy_eV_per_atom": -0.435, "energy_above_hull_meV_per_atom": 29, "cohesive_energy_eV_per_atom": 3.15, "band_gap_eV": 0.0, "states_at_fermi_level_per_eV_per_atom": 0.23, "unenhanced_sommerfeld_coefficient_mJ_per_K2_per_mol_of_atoms": 0.53, "density_g_per_cm3": 6.32, "volume_Å3_per_atom": 26.89, "magnetic_order": "none", "formation_energy_with_spin_orbit_eV_per_atom": -0.436, "band_gap_with_spin_orbit_eV": 0.0, "states_at_fermi_level_with_spin_orbit_per_eV_per_atom": 0.24, "dimensions_of_bonding": 3, "is_polar": false, "nearest_neighbours_Å": {"Ga–Sn": 2.71, "Zn–Sn": 2.83, "Ba–Zn": 3.59}, "neighbours": {"Ba": "2 Zn at 3.59 Å, 6 Ga (2 at 3.59 and 4 at 3.84 Å) and 9 Sn (4 at 3.73, 4 at 3.77 and 1 at 3.87 Å)", "Zn": "4 Sn at 2.83 Å, 4 Ga at 3.55 Å and 4 Ba at 3.59 Å", "Ga1": "4 Sn at 2.83 Å, 4 Zn at 3.55 Å and 4 Ba at 3.59 Å", "Ga2": "5 Sn (1 at 2.71 and 4 at 2.83 Å) and 4 Ba at 3.84 Å", "Sn1 and Sn2": "4 Ga at 2.83 Å, 4 Sn at 3.55 Å and 4 Ba at 3.73 Å", "Sn3": "3 Ga (1 at 2.71 and 2 at 2.83 Å), 2 Zn at 2.83 Å and 5 Ba (4 at 3.77 and 1 at 3.87 Å)"}, "lowest_mixture_of_other_formulas": [{"formula": "BaGa4", "space_group": "I4/mmm", "share_of_atoms": 0.375, "formation_energy_eV_per_atom": -0.509, "structure_is_from": "the Materials Project"}, {"formula": "BaZn2Sn2", "space_group": "P4/nmm", "share_of_atoms": 0.25, "formation_energy_eV_per_atom": -0.467, "structure_is_from": "the Materials Project"}, {"formula": "BaSn2", "space_group": "P-3m1", "share_of_atoms": 0.225, "formation_energy_eV_per_atom": -0.696, "structure_is_from": "the Materials Project"}, {"formula": "Sn", "share_of_atoms": 0.15}], "energy_above_that_mixture_meV_per_atom": 29}, "structure": {"cell": {"a": 5.027, "c": 10.639}, "sites": [["Ba", "2g", 0, 0.5, 0.2412], ["Zn", "1a", 0, 0, 0], ["Ga", "1b", 0.5, 0.5, 0], ["Ga", "2g", 0, 0.5, 0.6228], ["Sn", "1c", 0.5, 0.5, 0.5], ["Sn", "1d", 0, 0, 0.5], ["Sn", "2g", 0, 0.5, 0.8775]], "relaxed_in": "r²SCAN", "before_relaxation": {"source": "a calculated one from the Alexandria database", "space_group": "P-4m2", "cell": {"a": 5.084, "c": 10.712}, "sites": [["Ba", "2g", 0, 0.5, 0.2412], ["Zn", "1a", 0, 0, 0], ["Ga", "1b", 0.5, 0.5, 0], ["Ga", "2g", 0, 0.5, 0.6231], ["Sn", "1c", 0.5, 0.5, 0.5], ["Sn", "1d", 0, 0, 0.5], ["Sn", "2g", 0, 0.5, 0.8781]]}}, "notes_on_the_results": {"notes": ["The formation energy is relative to bcc Ba, hcp Zn, α-Ga and grey Sn.", "No moments survive from a start with parallel spins."]}, "run_times": {"relaxation_and_ground_state": ["The learned potential PET-MAD, first guess at the structure, which DFT may not use (10 atoms): 12 s on 4 vCPUs (Intel Xeon).", "r²SCAN single point, 4 runs (10 atoms): from 14 s (128 k-points, light settings) to 29 s (384 k-points) on 4 vCPUs (AMD EPYC), summing to 91 s.", "r²SCAN relaxation (10 atoms, 144 k-points, 4 steps): 12 s on 16 vCPUs (AMD EPYC).", "r²SCAN single point with band energies (10 atoms, 192 k-points, bands at 101 k-points): 13 s on 16 vCPUs (AMD EPYC).", "r²SCAN single point with density of states (10 atoms, 64 k-points, 512-point k-mesh for the density of states): 27 s on 4 vCPUs (AMD EPYC).", "r²SCAN+SOC single point with density of states (10 atoms, 64 k-points, 512-point k-mesh for the density of states): 27 s on 16 vCPUs (AMD EPYC).", "Together these used 23 vCPU-minutes."]}}